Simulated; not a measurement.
{"material": "amorphous Sn₀.₈Al₀.₂O₁.₉ on 4H-SiC", "family": "amorphous insulators on GaN and silicon carbide", "design": {"channel": "4H-SiC", "host": "Sn", "guest": "Al", "share": 0.2, "nitrogen": 0}, "what": "one periodic stack of amorphous Sn₀.₈Al₀.₂O₁.₉ and 4H-SiC(0001), with two interfaces", "formula": "Al8Sn32C120H24O88Si120", "method": "Quenched from the melt with the learned potential PET-MAD, and partly relaxed in r²SCAN with the channel's inner planes held. The barriers use this stack's line-up, HSE06 edges for the channel, and dielectric-dependent PBE0 edges for the vibrating glass. The channel is two mirrored halves, whose backs are capped with hydrogen and face each other across a gap.", "check_against_measurements": {"summary": "Barriers for holes were compared with 18 photoemission values from three groups, mostly of simple oxides on GaN. A change of insulator within one group's values was 0.63 eV off, against 1.03 eV for predicting no change, but among the metal oxides alone it was hardly better than predicting no change. Barriers for electrons failed the same check (1.6 eV off, no better than no change), and oxynitrides, the interface's own dipole and the other properties are unchecked.", "properties": {"barrier for holes": {"bar": "missed, with an error in a change of 0.63 eV, where 0.5 was allowed and predicting no change gives 1.03", "least_change_taken_as_resolved": "0.65 eV"}}, "failed": {"barrier for electrons": "an error in a change of 1.63 eV, against a bar of 0.50 and 1.60 for predicting no change"}}, "known_limit": "Against 12 measured cases on GaN and SiC, ten of this method's conduction edges were within about 0.8 eV, as often high as low. MgO's was about 3 eV too low, and that of an oxide of Al and Ti 1.5 eV too high. So a change in the barrier for electrons between insulators was no better than predicting none.", "caveats": ["By our own rule, a cell is partly crystallised if its cations' strongest Bragg peak is over half a perfect crystal's. Glassy ones have 0.15 to 0.4 of it, and some lie between.", "The hybrid's gaps of these glasses can miss those of real films by about 2 eV either way. Silica's is 9.9 eV against a measured 8.9 (Afanas'ev and Stesmans, 2000), and MgO's barriers on GaN are 2.3 eV for holes and 0.1 for electrons, against a measured 1.2 and 2.8 (Supardan and colleagues, 2019)."], "quench_ps": 13.8, "partly_crystallised": false, "strongest_bragg_peak_of_the_cations": 0.282, "barriers_ev": {"electrons": -1.953, "holes": 2.269}, "r2scan_gap_at_one_k_point_ev": 0.454, "largest_force_left_ev_angstrom": 0.247, "structure_from_learned_potential": {"lattice_angstrom": [[9.228, 5.328, 0.0], [-9.228, 5.328, 0.0], [0.0, 0.0, 46.44]], "sites_fractional": [["Si", 0.0012, 0.5013, 0.5891], ["Si", 0.1705, 0.8364, 0.5924], ["Si", 0.0005, 0.0013, 0.5904], ["Si", 0.1714, 0.3349, 0.5902], ["Si", 0.334, 0.6679, 0.5895], ["Si", 0.3336, 0.1702, 0.5905], ["Si", 0.5033, 0.5011, 0.5917], ["Si", 0.6672, 0.8357, 0.5897], ["Si", 0.4989, 0.0014, 0.5908], ["Si", 0.6677, 0.338, 0.5905], ["Si", 0.8335, 0.6696, 0.5907], ["Si", 0.8317, 0.1689, 0.5904], ["C", 0.1672, 0.6689, 0.5766], ["C", 0.3337, 0.0024, 0.5774], ["C", 0.1665, 0.168, 0.5765], ["C", 0.3369, 0.5014, 0.5768], ["C", 0.5004, 0.8354, 0.5766], ["C", 0.5014, 0.3359, 0.5766], ["C", 0.6665, 0.668, 0.5768], ["C", 0.8336, 0.003, 0.5766], ["C", 0.6659, 0.1693, 0.5769], ["C", 0.8351, 0.5033, 0.5766], ["C", 0.0021, 0.8342, 0.5775], ["C", 0.002, 0.3335, 0.577], ["Si", 0.1665, 0.6674, 0.5361], ["Si", 0.3332, 0.0003, 0.5365], ["Si", 0.1665, 0.1669, 0.5361], ["Si", 0.3343, 0.5001, 0.5362], ["Si", 0.5001, 0.8338, 0.536], ["Si", 0.5002, 0.3337, 0.5362], ["Si", 0.6662, 0.6666, 0.5362], ["Si", 0.8334, 0.0007, 0.5361], ["Si", 0.666, 0.167, 0.5363], ["Si", 0.8336, 0.5009, 0.536], ["Si", 0.0006, 0.8332, 0.5366], ["Si", 0.0004, 0.3329, 0.5361], ["C", 0.1667, 0.5, 0.5224], ["C", 0.3333, 0.8333, 0.5224], ["C", 0.1667, 1.0, 0.5224], ["C", 0.3333, 0.3333, 0.5224], ["C", 0.5, 0.6667, 0.5224], ["C", 0.5, 0.1667, 0.5224], ["C", 0.6667, 0.5, 0.5224], ["C", 0.8333, 0.8333, 0.5224], ["C", 0.6667, 1.0, 0.5224], ["C", 0.8333, 0.3333, 0.5224], ["C", 0.0, 0.6667, 0.5224], ["C", 0.0, 0.1667, 0.5224], ["Si", 0.1667, 0.5, 0.4817], ["Si", 0.3333, 0.8333, 0.4817], ["Si", 0.1667, 1.0, 0.4817], ["Si", 0.3333, 0.3333, 0.4817], ["Si", 0.5, 0.6667, 0.4817], ["Si", 0.5, 0.1667, 0.4817], ["Si", 0.6667, 0.5, 0.4817], ["Si", 0.8333, 0.8333, 0.4817], ["Si", 0.6667, 1.0, 0.4817], ["Si", 0.8333, 0.3333, 0.4817], ["Si", 0.0, 0.6667, 0.4817], ["Si", 0.0, 0.1667, 0.4817], ["C", 0.1667, 0.6667, 0.4681], ["C", 0.3333, 0.0, 0.4681], ["C", 0.1667, 0.1667, 0.4681], ["C", 0.3333, 0.5, 0.4681], ["C", 0.5, 0.8333, 0.4681], ["C", 0.5, 0.3333, 0.4681], ["C", 0.6667, 0.6667, 0.4681], ["C", 0.8333, 0.0, 0.4681], ["C", 0.6667, 0.1667, 0.4681], ["C", 0.8333, 0.5, 0.4681], ["C", 0.0, 0.8333, 0.4681], ["C", 0.0, 0.3333, 0.4681], ["Si", 0.1667, 0.6667, 0.4274], ["Si", 0.3333, 0.0, 0.4274], ["Si", 0.1667, 0.1667, 0.4274], ["Si", 0.3333, 0.5, 0.4274], ["Si", 0.5, 0.8333, 0.4274], ["Si", 0.5, 0.3333, 0.4274], ["Si", 0.6667, 0.6667, 0.4274], ["Si", 0.8333, 0.0, 0.4274], ["Si", 0.6667, 0.1667, 0.4274], ["Si", 0.8333, 0.5, 0.4274], ["Si", 0.0, 0.8333, 0.4274], ["Si", 0.0, 0.3333, 0.4274], ["C", 1.0, 0.5, 0.414], ["C", 0.1667, 0.8333, 0.414], ["C", 0.0, 0.0, 0.414], ["C", 0.1667, 0.3333, 0.414], ["C", 0.3333, 0.6667, 0.414], ["C", 0.3333, 0.1667, 0.414], ["C", 0.5, 0.5, 0.414], ["C", 0.6667, 0.8333, 0.414], ["C", 0.5, 1.0, 0.414], ["C", 0.6667, 0.3333, 0.414], ["C", 0.8333, 0.6667, 0.414], ["C", 0.8333, 0.1667, 0.414], ["Si", 1.0, 0.5, 0.3732], ["Si", 0.1667, 0.8333, 0.3732], ["Si", 0.0, 0.0, 0.3732], ["Si", 0.1667, 0.3333, 0.3732], ["Si", 0.3333, 0.6667, 0.3732], ["Si", 0.3333, 0.1667, 0.3732], ["Si", 0.5, 0.5, 0.3732], ["Si", 0.6667, 0.8333, 0.3732], ["Si", 0.5, 1.0, 0.3732], ["Si", 0.6667, 0.3333, 0.3732], ["Si", 0.8333, 0.6667, 0.3732], ["Si", 0.8333, 0.1667, 0.3732], ["C", 0.1667, 0.6667, 0.3596], ["C", 0.3333, 0.0, 0.3596], ["C", 0.1667, 0.1667, 0.3596], ["C", 0.3333, 0.5, 0.3596], ["C", 0.5, 0.8333, 0.3596], ["C", 0.5, 0.3333, 0.3596], ["C", 0.6667, 0.6667, 0.3596], ["C", 0.8333, 0.0, 0.3596], ["C", 0.6667, 0.1667, 0.3596], ["C", 0.8333, 0.5, 0.3596], ["C", 0.0, 0.8333, 0.3596], ["C", 0.0, 0.3333, 0.3596], ["H", 0.1667, 0.6667, 0.3366], ["H", 0.3333, 0.0, 0.3366], ["H", 0.1667, 0.1667, 0.3366], ["H", 0.3333, 0.5, 0.3366], ["H", 0.5, 0.8333, 0.3366], ["H", 0.5, 0.3333, 0.3366], ["H", 0.6667, 0.6667, 0.3366], ["H", 0.8333, 0.0, 0.3366], ["H", 0.6667, 0.1667, 0.3366], ["H", 0.8333, 0.5, 0.3366], ["H", 0.0, 0.8333, 0.3366], ["H", 0.0, 0.3333, 0.3366], ["Si", 0.9999, 0.5025, 0.9991], ["Si", 0.161, 0.834, 0.0033], ["Si", 0.994, 0.0017, 0.0004], ["Si", 0.1622, 0.3355, 0.9983], ["Si", 0.3305, 0.6669, 0.0003], ["Si", 0.3265, 0.1692, 0.0008], ["Si", 0.5059, 0.5056, 0.9963], ["Si", 0.6626, 0.8386, 0.9969], ["Si", 0.4956, 0.0037, 0.0006], ["Si", 0.6598, 0.3318, 0.9986], ["Si", 0.8318, 0.6704, 0.9989], ["Si", 0.8287, 0.1726, 0.9971], ["C", 0.1652, 0.6681, 0.0145], ["C", 0.3297, 0.003, 0.0146], ["C", 0.1613, 0.1691, 0.0136], ["C", 0.3344, 0.5009, 0.0118], ["C", 0.4969, 0.8359, 0.0129], ["C", 0.4966, 0.336, 0.0128], ["C", 0.6654, 0.6726, 0.0123], ["C", 0.8279, 0.0041, 0.0121], ["C", 0.6631, 0.1682, 0.0133], ["C", 0.8298, 0.5002, 0.0122], ["C", 0.9956, 0.8355, 0.0145], ["C", 0.9966, 0.3346, 0.013], ["Si", 0.1664, 0.6663, 0.0546], ["Si", 0.3333, 0.0009, 0.0547], ["Si", 0.1657, 0.1675, 0.0541], ["Si", 0.3341, 0.4999, 0.0531], ["Si", 0.5, 0.8337, 0.0537], ["Si", 0.4998, 0.3345, 0.0535], ["Si", 0.6661, 0.6679, 0.0531], ["Si", 0.8318, 0.0007, 0.0532], ["Si", 0.6666, 0.1672, 0.0538], ["Si", 0.8324, 0.4996, 0.0533], ["Si", 0.9986, 0.8334, 0.0546], ["Si", 0.9991, 0.3331, 0.0535], ["C", 0.1667, 0.5, 0.0677], ["C", 0.3333, 0.8333, 0.0677], ["C", 0.1667, 1.0, 0.0677], ["C", 0.3333, 0.3333, 0.0677], ["C", 0.5, 0.6667, 0.0677], ["C", 0.5, 0.1667, 0.0677], ["C", 0.6667, 0.5, 0.0677], ["C", 0.8333, 0.8333, 0.0677], ["C", 0.6667, 1.0, 0.0677], ["C", 0.8333, 0.3333, 0.0677], ["C", 0.0, 0.6667, 0.0677], ["C", 0.0, 0.1667, 0.0677], ["Si", 0.1667, 0.5, 0.1084], ["Si", 0.3333, 0.8333, 0.1084], ["Si", 0.1667, 1.0, 0.1084], ["Si", 0.3333, 0.3333, 0.1084], ["Si", 0.5, 0.6667, 0.1084], ["Si", 0.5, 0.1667, 0.1084], ["Si", 0.6667, 0.5, 0.1084], ["Si", 0.8333, 0.8333, 0.1084], ["Si", 0.6667, 1.0, 0.1084], ["Si", 0.8333, 0.3333, 0.1084], ["Si", 0.0, 0.6667, 0.1084], ["Si", 0.0, 0.1667, 0.1084], ["C", 0.1667, 0.6667, 0.122], ["C", 0.3333, 0.0, 0.122], ["C", 0.1667, 0.1667, 0.122], ["C", 0.3333, 0.5, 0.122], ["C", 0.5, 0.8333, 0.122], ["C", 0.5, 0.3333, 0.122], ["C", 0.6667, 0.6667, 0.122], ["C", 0.8333, 0.0, 0.122], ["C", 0.6667, 0.1667, 0.122], ["C", 0.8333, 0.5, 0.122], ["C", 0.0, 0.8333, 0.122], ["C", 0.0, 0.3333, 0.122], ["Si", 0.1667, 0.6667, 0.1627], ["Si", 0.3333, 0.0, 0.1627], ["Si", 0.1667, 0.1667, 0.1627], ["Si", 0.3333, 0.5, 0.1627], ["Si", 0.5, 0.8333, 0.1627], ["Si", 0.5, 0.3333, 0.1627], ["Si", 0.6667, 0.6667, 0.1627], ["Si", 0.8333, 0.0, 0.1627], ["Si", 0.6667, 0.1667, 0.1627], ["Si", 0.8333, 0.5, 0.1627], ["Si", 0.0, 0.8333, 0.1627], ["Si", 0.0, 0.3333, 0.1627], ["C", 1.0, 0.5, 0.1761], ["C", 0.1667, 0.8333, 0.1761], ["C", 0.0, 0.0, 0.1761], ["C", 0.1667, 0.3333, 0.1761], ["C", 0.3333, 0.6667, 0.1761], ["C", 0.3333, 0.1667, 0.1761], ["C", 0.5, 0.5, 0.1761], ["C", 0.6667, 0.8333, 0.1761], ["C", 0.5, 1.0, 0.1761], ["C", 0.6667, 0.3333, 0.1761], ["C", 0.8333, 0.6667, 0.1761], ["C", 0.8333, 0.1667, 0.1761], ["Si", 1.0, 0.5, 0.2169], ["Si", 0.1667, 0.8333, 0.2169], ["Si", 0.0, 0.0, 0.2169], ["Si", 0.1667, 0.3333, 0.2169], ["Si", 0.3333, 0.6667, 0.2169], ["Si", 0.3333, 0.1667, 0.2169], ["Si", 0.5, 0.5, 0.2169], ["Si", 0.6667, 0.8333, 0.2169], ["Si", 0.5, 1.0, 0.2169], ["Si", 0.6667, 0.3333, 0.2169], ["Si", 0.8333, 0.6667, 0.2169], ["Si", 0.8333, 0.1667, 0.2169], ["C", 0.1667, 0.6667, 0.2304], ["C", 0.3333, 0.0, 0.2304], ["C", 0.1667, 0.1667, 0.2304], ["C", 0.3333, 0.5, 0.2304], ["C", 0.5, 0.8333, 0.2304], ["C", 0.5, 0.3333, 0.2304], ["C", 0.6667, 0.6667, 0.2304], ["C", 0.8333, 0.0, 0.2304], ["C", 0.6667, 0.1667, 0.2304], ["C", 0.8333, 0.5, 0.2304], ["C", 0.0, 0.8333, 0.2304], ["C", 0.0, 0.3333, 0.2304], ["H", 0.1667, 0.6667, 0.2535], ["H", 0.3333, 0.0, 0.2535], ["H", 0.1667, 0.1667, 0.2535], ["H", 0.3333, 0.5, 0.2535], ["H", 0.5, 0.8333, 0.2535], ["H", 0.5, 0.3333, 0.2535], ["H", 0.6667, 0.6667, 0.2535], ["H", 0.8333, 0.0, 0.2535], ["H", 0.6667, 0.1667, 0.2535], ["H", 0.8333, 0.5, 0.2535], ["H", 0.0, 0.8333, 0.2535], ["H", 0.0, 0.3333, 0.2535], ["O", 0.0134, 0.3473, 0.6717], ["O", 0.6045, 0.7547, 0.7171], ["O", 0.6414, 0.3158, 0.9636], ["O", 0.7104, 0.6691, 0.676], ["O", 0.8256, 0.8423, 0.7886], ["O", 0.4523, 0.8671, 0.9121], ["Sn", 0.1431, 0.4413, 0.8404], ["O", 0.7418, 0.6162, 0.7512], ["O", 0.7721, 0.394, 0.8645], ["Sn", 0.1676, 0.014, 0.7058], ["Al", 0.7815, 0.2286, 0.9282], ["O", 0.3459, 0.0736, 0.6755], ["Al", 0.1547, 0.6684, 0.7154], ["O", 0.0939, 0.4826, 0.7272], ["O", 0.0933, 0.5737, 0.8657], ["O", 0.8178, 0.499, 0.6722], ["Sn", 0.8518, 0.8541, 0.6518], ["O", 0.1133, 0.657, 0.7815], ["O", 0.9829, 0.9343, 0.7325], ["O", 0.9874, 0.9983, 0.9656], ["Sn", 0.3116, 0.8277, 0.9438], ["O", 0.5996, 0.6304, 0.8264], ["O", 0.5074, 0.265, 0.8419], ["Al", 0.4824, 0.4334, 0.8337], ["O", 0.7189, 0.0104, 0.7614], ["O", 0.0882, 0.1847, 0.7824], ["O", 0.3247, 0.6634, 0.8393], ["O", 0.8167, 0.1736, 0.6259], ["O", 0.1578, 0.3367, 0.9635], ["Sn", 0.3069, 0.2559, 0.7693], ["O", 0.154, 0.8329, 0.9679], ["O", 0.5704, 0.4893, 0.869], ["O", 0.9348, 0.3859, 0.9138], ["O", 0.3285, 0.1789, 0.625], ["O", 0.2332, 0.4977, 0.7977], ["Sn", 0.1772, 0.5132, 0.6491], ["O", 0.8901, 0.38, 0.7659], ["O", 0.6249, 0.191, 0.7856], ["O", 0.323, 0.6671, 0.9647], ["O", 0.8162, 0.6698, 0.626], ["O", 0.5689, 0.7956, 0.8762], ["Sn", 0.1052, 0.9588, 0.9396], ["O", 0.998, 0.9989, 0.625], ["Sn", 0.1127, 0.3247, 0.7074], ["Sn", 0.9107, 0.015, 0.7637], ["O", 0.1907, 0.3492, 0.6262], ["O", 0.8044, 0.9845, 0.6738], ["O", 0.4194, 0.2713, 0.9022], ["Al", 0.4488, 0.6806, 0.6941], ["O", 0.2966, 0.9909, 0.9238], ["Sn", 0.0809, 0.3843, 0.769], ["O", 0.9462, 0.2007, 0.7361], ["Sn", 0.833, 0.3446, 0.6538], ["O", 0.7349, 0.4969, 0.9127], ["Sn", 0.835, 0.0987, 0.8659], ["Sn", 0.3406, 0.3201, 0.6541], ["O", 0.7772, 0.0736, 0.9082], ["Sn", 0.7564, 0.3186, 0.823], ["Sn", 0.5241, 0.8552, 0.7417], ["Sn", 0.2337, 0.2683, 0.886], ["O", 0.5614, 0.0481, 0.7231], ["O", 0.248, 0.4427, 0.9051], ["Sn", 0.1302, 0.4658, 0.9359], ["O", 0.0123, 0.7892, 0.9115], ["Al", 0.6084, 0.358, 0.8856], ["O", 0.4962, 0.9933, 0.6261], ["Sn", 0.3114, 0.7442, 0.8776], ["O", 0.4678, 0.8322, 0.6716], ["Sn", 0.6923, 0.7042, 0.8666], ["Sn", 0.4668, 0.183, 0.9379], ["Sn", 0.9063, 0.5775, 0.7694], ["Sn", 0.9252, 0.5568, 0.8905], ["Sn", 0.5249, 0.2032, 0.7002], ["O", 0.8176, 0.1836, 0.9626], ["O", 0.3207, 0.1048, 0.7939], ["O", 0.5115, 0.4922, 0.6275], ["O", 0.4802, 0.0047, 0.965], ["O", 0.3022, 0.3817, 0.847], ["O", 0.1861, 0.6645, 0.9157], ["O", 0.7786, 0.502, 0.8038], ["O", 0.1789, 0.8376, 0.6274], ["O", 0.6235, 0.213, 0.9103], ["O", 0.092, 0.0735, 0.9057], ["O", 0.0175, 0.5134, 0.9648], ["Al", 0.447, 0.0456, 0.7863], ["O", 0.8377, 0.6784, 0.9645], ["O", 0.2419, 0.8881, 0.8668], ["O", 0.6748, 0.8445, 0.625], ["O", 0.9786, 0.6539, 0.7286], ["O", 0.7071, 0.7251, 0.9134], ["O", 0.6818, 0.3613, 0.6254], ["O", 0.342, 0.7036, 0.7206], ["O", 0.1788, 0.2007, 0.6854], ["O", 0.2473, 0.3707, 0.743], ["O", 0.0407, 0.2556, 0.8664], ["O", 0.8593, 0.9245, 0.8627], ["Sn", 0.0401, 0.904, 0.8749], ["O", 0.4929, 0.7234, 0.7771], ["Sn", 0.3143, 0.7253, 0.7978], ["O", 0.3849, 0.8875, 0.7661], ["Sn", 0.34, 0.0626, 0.8396], ["O", 0.9629, 0.3504, 0.8159], ["O", 0.6639, 0.1723, 0.6722], ["O", 0.6815, 0.3328, 0.7261], ["O", 0.9939, 0.8567, 0.6815], ["O", 0.6507, 0.8454, 0.962], ["Sn", 0.8392, 0.7178, 0.7124], ["Al", 0.6977, 0.5949, 0.9394], ["Al", 0.6798, 0.511, 0.6527], ["O", 0.5222, 0.3664, 0.6751], ["O", 0.3278, 0.6652, 0.6244], ["O", 0.3373, 0.1595, 0.7323], ["O", 0.4668, 0.4215, 0.7921], ["O", 0.1631, 0.6533, 0.6751], ["O", 0.5361, 0.5146, 0.9616], ["O", 0.3275, 0.5006, 0.677], ["Sn", 0.6511, 0.994, 0.6528], ["O", 0.8886, 0.6987, 0.8626], ["O", 0.704, 0.1233, 0.8409], ["Sn", 0.7328, 0.2014, 0.7471], ["O", 0.1779, 0.089, 0.853], ["Sn", 0.2947, 0.8659, 0.6634], ["Sn", 0.6352, 0.6535, 0.7847], ["Sn", 0.636, 0.863, 0.919], ["O", 0.4046, 0.9402, 0.8185], ["O", 0.224, 0.8598, 0.707], ["O", 0.0019, 0.4879, 0.6246], ["O", 0.3095, 0.1602, 0.9655]]}, "structure_after_r2scan": {"lattice_angstrom": [[9.228, 5.328, 0.0], [-9.228, 5.328, 0.0], [0.0, 0.0, 46.44]], "sites_fractional": [["Si", 0.0018, 0.4985, 0.5893], ["Si", 0.1704, 0.8331, 0.5925], ["Si", 0.0004, 0.9968, 0.5914], ["Si", 0.172, 0.3315, 0.59], ["Si", 0.3348, 0.6656, 0.5896], ["Si", 0.3342, 0.1662, 0.5904], ["Si", 0.5036, 0.4978, 0.5911], ["Si", 0.6684, 0.8325, 0.59], ["Si", 0.4989, 0.9976, 0.5911], ["Si", 0.6695, 0.3353, 0.5904], ["Si", 0.8345, 0.667, 0.5907], ["Si", 0.833, 0.1654, 0.5901], ["C", 0.1677, 0.6661, 0.577], ["C", 0.3343, 0.9991, 0.5775], ["C", 0.1664, 0.1641, 0.5771], ["C", 0.3371, 0.4991, 0.577], ["C", 0.5014, 0.8328, 0.5769], ["C", 0.5023, 0.3326, 0.5768], ["C", 0.6674, 0.6655, 0.577], ["C", 0.8348, 0.9999, 0.577], ["C", 0.6663, 0.1663, 0.5774], ["C", 0.836, 0.5008, 0.5769], ["C", 0.0026, 0.8317, 0.5778], ["C", 0.0027, 0.3313, 0.5772], ["Si", 0.1664, 0.6669, 0.5361], ["Si", 0.3333, 0.9997, 0.5364], ["Si", 0.1661, 0.1659, 0.5362], ["Si", 0.3344, 0.4998, 0.5361], ["Si", 0.5003, 0.8333, 0.5361], ["Si", 0.5005, 0.3332, 0.5361], ["Si", 0.6664, 0.6662, 0.5361], ["Si", 0.8337, 0.0002, 0.5362], ["Si", 0.6659, 0.1664, 0.5362], ["Si", 0.8339, 0.5006, 0.536], ["Si", 0.0007, 0.8329, 0.5366], ["Si", 0.0006, 0.3325, 0.536], ["C", 0.1667, 0.5, 0.5224], ["C", 0.3333, 0.8333, 0.5224], ["C", 0.1667, 1.0, 0.5224], ["C", 0.3333, 0.3333, 0.5224], ["C", 0.5, 0.6667, 0.5224], ["C", 0.5, 0.1667, 0.5224], ["C", 0.6667, 0.5, 0.5224], ["C", 0.8333, 0.8333, 0.5224], ["C", 0.6667, 1.0, 0.5224], ["C", 0.8333, 0.3333, 0.5224], ["C", 0.0, 0.6667, 0.5224], ["C", 0.0, 0.1667, 0.5224], ["Si", 0.1667, 0.5, 0.4817], ["Si", 0.3333, 0.8333, 0.4817], ["Si", 0.1667, 1.0, 0.4817], ["Si", 0.3333, 0.3333, 0.4817], ["Si", 0.5, 0.6667, 0.4817], ["Si", 0.5, 0.1667, 0.4817], ["Si", 0.6667, 0.5, 0.4817], ["Si", 0.8333, 0.8333, 0.4817], ["Si", 0.6667, 1.0, 0.4817], ["Si", 0.8333, 0.3333, 0.4817], ["Si", 0.0, 0.6667, 0.4817], ["Si", 0.0, 0.1667, 0.4817], ["C", 0.1667, 0.6667, 0.4681], ["C", 0.3333, 0.0, 0.4681], ["C", 0.1667, 0.1667, 0.4681], ["C", 0.3333, 0.5, 0.4681], ["C", 0.5, 0.8333, 0.4681], ["C", 0.5, 0.3333, 0.4681], ["C", 0.6667, 0.6667, 0.4681], ["C", 0.8333, 0.0, 0.4681], ["C", 0.6667, 0.1667, 0.4681], ["C", 0.8333, 0.5, 0.4681], ["C", 0.0, 0.8333, 0.4681], ["C", 0.0, 0.3333, 0.4681], ["Si", 0.1667, 0.6667, 0.4274], ["Si", 0.3333, 0.0, 0.4274], ["Si", 0.1667, 0.1667, 0.4274], ["Si", 0.3333, 0.5, 0.4274], ["Si", 0.5, 0.8333, 0.4274], ["Si", 0.5, 0.3333, 0.4274], ["Si", 0.6667, 0.6667, 0.4274], ["Si", 0.8333, 0.0, 0.4274], ["Si", 0.6667, 0.1667, 0.4274], ["Si", 0.8333, 0.5, 0.4274], ["Si", 0.0, 0.8333, 0.4274], ["Si", 0.0, 0.3333, 0.4274], ["C", 1.0, 0.5, 0.414], ["C", 0.1667, 0.8333, 0.414], ["C", 0.0, 0.0, 0.414], ["C", 0.1667, 0.3333, 0.414], ["C", 0.3333, 0.6667, 0.414], ["C", 0.3333, 0.1667, 0.414], ["C", 0.5, 0.5, 0.414], ["C", 0.6667, 0.8333, 0.414], ["C", 0.5, 1.0, 0.414], ["C", 0.6667, 0.3333, 0.414], ["C", 0.8333, 0.6667, 0.414], ["C", 0.8333, 0.1667, 0.414], ["Si", 1.0, 0.5, 0.3732], ["Si", 0.1667, 0.8333, 0.3732], ["Si", 0.0, 0.0, 0.3732], ["Si", 0.1667, 0.3333, 0.3732], ["Si", 0.3333, 0.6667, 0.3732], ["Si", 0.3333, 0.1667, 0.3732], ["Si", 0.5, 0.5, 0.3732], ["Si", 0.6667, 0.8333, 0.3732], ["Si", 0.5, 1.0, 0.3732], ["Si", 0.6667, 0.3333, 0.3732], ["Si", 0.8333, 0.6667, 0.3732], ["Si", 0.8333, 0.1667, 0.3732], ["C", 0.1667, 0.6667, 0.3596], ["C", 0.3333, 0.0, 0.3596], ["C", 0.1667, 0.1667, 0.3596], ["C", 0.3333, 0.5, 0.3596], ["C", 0.5, 0.8333, 0.3596], ["C", 0.5, 0.3333, 0.3596], ["C", 0.6667, 0.6667, 0.3596], ["C", 0.8333, 0.0, 0.3596], ["C", 0.6667, 0.1667, 0.3596], ["C", 0.8333, 0.5, 0.3596], ["C", 0.0, 0.8333, 0.3596], ["C", 0.0, 0.3333, 0.3596], ["H", 0.1667, 0.6667, 0.3366], ["H", 0.3333, 0.0, 0.3366], ["H", 0.1667, 0.1667, 0.3366], ["H", 0.3333, 0.5, 0.3366], ["H", 0.5, 0.8333, 0.3366], ["H", 0.5, 0.3333, 0.3366], ["H", 0.6667, 0.6667, 0.3366], ["H", 0.8333, 0.0, 0.3366], ["H", 0.6667, 0.1667, 0.3366], ["H", 0.8333, 0.5, 0.3366], ["H", 0.0, 0.8333, 0.3366], ["H", 0.0, 0.3333, 0.3366], ["Si", 1.0, 0.4997, 0.9993], ["Si", 0.1634, 0.8325, 0.0029], ["Si", 0.9945, 0.9997, 0.0008], ["Si", 0.1639, 0.3325, 0.9989], ["Si", 0.3297, 0.664, 0.0], ["Si", 0.3286, 0.1668, 0.0012], ["Si", 0.5068, 0.5029, 0.9965], ["Si", 0.664, 0.8353, 0.997], ["Si", 0.4972, 0.0007, 0.0004], ["Si", 0.6615, 0.3308, 0.9993], ["Si", 0.8329, 0.6674, 0.9992], ["Si", 0.8302, 0.1697, 0.9978], ["C", 0.1656, 0.6662, 0.0141], ["C", 0.3318, 0.0011, 0.0143], ["C", 0.1632, 0.1668, 0.0135], ["C", 0.3352, 0.4995, 0.0114], ["C", 0.4971, 0.8327, 0.0122], ["C", 0.4971, 0.3339, 0.0128], ["C", 0.6665, 0.6702, 0.0122], ["C", 0.8282, 0.0013, 0.0121], ["C", 0.6638, 0.1661, 0.013], ["C", 0.831, 0.4983, 0.0123], ["C", 0.9974, 0.8335, 0.0141], ["C", 0.9981, 0.3325, 0.013], ["Si", 0.1664, 0.6661, 0.0545], ["Si", 0.3336, 0.0006, 0.0547], ["Si", 0.166, 0.1671, 0.0542], ["Si", 0.3343, 0.4999, 0.0532], ["Si", 0.4998, 0.833, 0.0537], ["Si", 0.4996, 0.334, 0.0538], ["Si", 0.6663, 0.6675, 0.0532], ["Si", 0.8319, 0.0, 0.0534], ["Si", 0.6664, 0.1667, 0.0538], ["Si", 0.8327, 0.4992, 0.0535], ["Si", 0.9989, 0.833, 0.0544], ["Si", 0.9993, 0.3327, 0.0536], ["C", 0.1667, 0.5, 0.0677], ["C", 0.3333, 0.8333, 0.0677], ["C", 0.1667, 1.0, 0.0677], ["C", 0.3333, 0.3333, 0.0677], ["C", 0.5, 0.6667, 0.0677], ["C", 0.5, 0.1667, 0.0677], ["C", 0.6667, 0.5, 0.0677], ["C", 0.8333, 0.8333, 0.0677], ["C", 0.6667, 1.0, 0.0677], ["C", 0.8333, 0.3333, 0.0677], ["C", 0.0, 0.6667, 0.0677], ["C", 0.0, 0.1667, 0.0677], ["Si", 0.1667, 0.5, 0.1084], ["Si", 0.3333, 0.8333, 0.1084], ["Si", 0.1667, 1.0, 0.1084], ["Si", 0.3333, 0.3333, 0.1084], ["Si", 0.5, 0.6667, 0.1084], ["Si", 0.5, 0.1667, 0.1084], ["Si", 0.6667, 0.5, 0.1084], ["Si", 0.8333, 0.8333, 0.1084], ["Si", 0.6667, 1.0, 0.1084], ["Si", 0.8333, 0.3333, 0.1084], ["Si", 0.0, 0.6667, 0.1084], ["Si", 0.0, 0.1667, 0.1084], ["C", 0.1667, 0.6667, 0.122], ["C", 0.3333, 0.0, 0.122], ["C", 0.1667, 0.1667, 0.122], ["C", 0.3333, 0.5, 0.122], ["C", 0.5, 0.8333, 0.122], ["C", 0.5, 0.3333, 0.122], ["C", 0.6667, 0.6667, 0.122], ["C", 0.8333, 0.0, 0.122], ["C", 0.6667, 0.1667, 0.122], ["C", 0.8333, 0.5, 0.122], ["C", 0.0, 0.8333, 0.122], ["C", 0.0, 0.3333, 0.122], ["Si", 0.1667, 0.6667, 0.1627], ["Si", 0.3333, 0.0, 0.1627], ["Si", 0.1667, 0.1667, 0.1627], ["Si", 0.3333, 0.5, 0.1627], ["Si", 0.5, 0.8333, 0.1627], ["Si", 0.5, 0.3333, 0.1627], ["Si", 0.6667, 0.6667, 0.1627], ["Si", 0.8333, 0.0, 0.1627], ["Si", 0.6667, 0.1667, 0.1627], ["Si", 0.8333, 0.5, 0.1627], ["Si", 0.0, 0.8333, 0.1627], ["Si", 0.0, 0.3333, 0.1627], ["C", 1.0, 0.5, 0.1761], ["C", 0.1667, 0.8333, 0.1761], ["C", 0.0, 0.0, 0.1761], ["C", 0.1667, 0.3333, 0.1761], ["C", 0.3333, 0.6667, 0.1761], ["C", 0.3333, 0.1667, 0.1761], ["C", 0.5, 0.5, 0.1761], ["C", 0.6667, 0.8333, 0.1761], ["C", 0.5, 1.0, 0.1761], ["C", 0.6667, 0.3333, 0.1761], ["C", 0.8333, 0.6667, 0.1761], ["C", 0.8333, 0.1667, 0.1761], ["Si", 1.0, 0.5, 0.2169], ["Si", 0.1667, 0.8333, 0.2169], ["Si", 0.0, 0.0, 0.2169], ["Si", 0.1667, 0.3333, 0.2169], ["Si", 0.3333, 0.6667, 0.2169], ["Si", 0.3333, 0.1667, 0.2169], ["Si", 0.5, 0.5, 0.2169], ["Si", 0.6667, 0.8333, 0.2169], ["Si", 0.5, 1.0, 0.2169], ["Si", 0.6667, 0.3333, 0.2169], ["Si", 0.8333, 0.6667, 0.2169], ["Si", 0.8333, 0.1667, 0.2169], ["C", 0.1667, 0.6667, 0.2304], ["C", 0.3333, 0.0, 0.2304], ["C", 0.1667, 0.1667, 0.2304], ["C", 0.3333, 0.5, 0.2304], ["C", 0.5, 0.8333, 0.2304], ["C", 0.5, 0.3333, 0.2304], ["C", 0.6667, 0.6667, 0.2304], ["C", 0.8333, 0.0, 0.2304], ["C", 0.6667, 0.1667, 0.2304], ["C", 0.8333, 0.5, 0.2304], ["C", 0.0, 0.8333, 0.2304], ["C", 0.0, 0.3333, 0.2304], ["H", 0.1667, 0.6667, 0.2535], ["H", 0.3333, 0.0, 0.2535], ["H", 0.1667, 0.1667, 0.2535], ["H", 0.3333, 0.5, 0.2535], ["H", 0.5, 0.8333, 0.2535], ["H", 0.5, 0.3333, 0.2535], ["H", 0.6667, 0.6667, 0.2535], ["H", 0.8333, 0.0, 0.2535], ["H", 0.6667, 0.1667, 0.2535], ["H", 0.8333, 0.5, 0.2535], ["H", 0.0, 0.8333, 0.2535], ["H", 0.0, 0.3333, 0.2535], ["O", 0.0171, 0.3433, 0.6724], ["O", 0.6124, 0.7428, 0.7174], ["O", 0.6447, 0.3199, 0.964], ["O", 0.7023, 0.6494, 0.6751], ["O", 0.8437, 0.825, 0.7834], ["O", 0.4458, 0.8139, 0.9098], ["Sn", 0.1544, 0.4183, 0.8391], ["O", 0.7544, 0.591, 0.7491], ["O", 0.7855, 0.3788, 0.8647], ["Sn", 0.1824, 0.0036, 0.7057], ["Al", 0.7963, 0.2144, 0.9277], ["O", 0.356, 0.065, 0.6749], ["Al", 0.1742, 0.6621, 0.7148], ["O", 0.1143, 0.4759, 0.7273], ["O", 0.0979, 0.5458, 0.8634], ["O", 0.8205, 0.4967, 0.6724], ["Sn", 0.8539, 0.8435, 0.654], ["O", 0.1305, 0.6512, 0.7833], ["O", 0.08, 0.9937, 0.7414], ["O", 0.9895, 0.9985, 0.9658], ["Sn", 0.3165, 0.8249, 0.9419], ["O", 0.6313, 0.6258, 0.8249], ["O", 0.5285, 0.2588, 0.8412], ["Al", 0.5063, 0.4295, 0.8328], ["O", 0.7372, 0.0046, 0.7614], ["O", 0.0987, 0.1859, 0.7841], ["O", 0.3475, 0.6593, 0.8404], ["O", 0.8197, 0.1679, 0.6259], ["O", 0.1635, 0.3309, 0.9636], ["Sn", 0.314, 0.2385, 0.7677], ["O", 0.1655, 0.8369, 0.967], ["O", 0.5974, 0.4875, 0.8677], ["O", 0.9503, 0.3717, 0.9139], ["O", 0.3313, 0.1703, 0.6251], ["O", 0.2517, 0.4926, 0.7978], ["Sn", 0.1816, 0.5052, 0.6488], ["O", 0.907, 0.3758, 0.7645], ["O", 0.642, 0.1837, 0.7846], ["O", 0.3178, 0.6606, 0.9634], ["O", 0.8177, 0.6626, 0.6263], ["O", 0.6566, 0.8458, 0.8732], ["Sn", 0.129, 0.9828, 0.942], ["O", 0.9962, 0.9882, 0.6263], ["Sn", 0.1251, 0.3162, 0.7069], ["Sn", 0.931, 0.0117, 0.7627], ["O", 0.1931, 0.343, 0.6264], ["O", 0.8083, 0.978, 0.6747], ["O", 0.4438, 0.2811, 0.9035], ["Al", 0.4606, 0.6728, 0.694], ["O", 0.3144, 0.992, 0.9217], ["Sn", 0.0966, 0.3779, 0.7692], ["O", 0.9568, 0.1917, 0.7347], ["Sn", 0.8387, 0.3374, 0.6531], ["O", 0.7518, 0.4872, 0.9131], ["Sn", 0.8413, 0.0628, 0.8656], ["Sn", 0.3445, 0.3108, 0.6538], ["O", 0.7967, 0.0634, 0.9091], ["Sn", 0.7733, 0.3059, 0.823], ["Sn", 0.5413, 0.8486, 0.7416], ["Sn", 0.2571, 0.2784, 0.8872], ["O", 0.5748, 0.0442, 0.7239], ["O", 0.2615, 0.4557, 0.9046], ["Sn", 0.1409, 0.4656, 0.9378], ["O", 0.0185, 0.8159, 0.9158], ["Al", 0.6262, 0.3524, 0.886], ["O", 0.4963, 0.9863, 0.6268], ["Sn", 0.2926, 0.7143, 0.8772], ["O", 0.4788, 0.826, 0.6719], ["Sn", 0.7312, 0.7022, 0.8658], ["Sn", 0.4825, 0.1797, 0.9385], ["Sn", 0.9258, 0.573, 0.7702], ["Sn", 0.938, 0.534, 0.8912], ["Sn", 0.5336, 0.1963, 0.7004], ["O", 0.8197, 0.1783, 0.963], ["O", 0.3358, 0.0964, 0.7933], ["O", 0.5122, 0.4851, 0.6272], ["O", 0.4841, 0.9992, 0.964], ["O", 0.3266, 0.3823, 0.8476], ["O", 0.1649, 0.6578, 0.9145], ["O", 0.7983, 0.4922, 0.8045], ["O", 0.1781, 0.8323, 0.6277], ["O", 0.6374, 0.2021, 0.9108], ["O", 0.1219, 0.0955, 0.9075], ["O", 0.0171, 0.5062, 0.9646], ["Al", 0.4636, 0.0386, 0.7853], ["O", 0.837, 0.6695, 0.9646], ["O", 0.2507, 0.8739, 0.8654], ["O", 0.6767, 0.8381, 0.6256], ["O", 0.9996, 0.6414, 0.7288], ["O", 0.6954, 0.6964, 0.9125], ["O", 0.6882, 0.3591, 0.626], ["O", 0.3561, 0.6972, 0.7208], ["O", 0.1869, 0.1898, 0.685], ["O", 0.2593, 0.3576, 0.7427], ["O", 0.0519, 0.2378, 0.8653], ["O", 0.9097, 0.9183, 0.8582], ["Sn", 0.0749, 0.9078, 0.878], ["O", 0.5113, 0.7166, 0.7774], ["Sn", 0.3351, 0.7184, 0.7987], ["O", 0.401, 0.8765, 0.7665], ["Sn", 0.3595, 0.0574, 0.839], ["O", 0.9799, 0.343, 0.8135], ["O", 0.673, 0.1674, 0.6722], ["O", 0.7077, 0.3318, 0.7228], ["O", 0.9809, 0.837, 0.687], ["O", 0.6508, 0.8405, 0.9616], ["Sn", 0.8333, 0.6308, 0.706], ["Al", 0.6996, 0.5769, 0.94], ["Al", 0.6748, 0.5016, 0.6496], ["O", 0.528, 0.3574, 0.6746], ["O", 0.3292, 0.6633, 0.6247], ["O", 0.37, 0.1618, 0.7307], ["O", 0.4789, 0.4102, 0.7912], ["O", 0.1734, 0.6472, 0.6747], ["O", 0.5368, 0.5087, 0.9617], ["O", 0.3311, 0.4899, 0.6773], ["Sn", 0.659, 0.9882, 0.6522], ["O", 0.9237, 0.6898, 0.8667], ["O", 0.7302, 0.1135, 0.8396], ["Sn", 0.7518, 0.1967, 0.7459], ["O", 0.2129, 0.0925, 0.8559], ["Sn", 0.3083, 0.8595, 0.6611], ["Sn", 0.649, 0.6389, 0.7823], ["Sn", 0.6507, 0.8524, 0.9189], ["O", 0.4235, 0.9364, 0.8182], ["O", 0.2386, 0.8516, 0.7058], ["O", 0.0027, 0.4836, 0.6253], ["O", 0.3159, 0.1554, 0.9649]]}, "definitions": "The barrier for holes is the channel's valence edge less the insulator's, and that for electrons is the insulator's conduction edge less the channel's. By our own rule, the glass's valence edge passes over one filled level for every 20 anions, which in oxides usually puts it 0.2 to 0.7 eV under the highest, and with nitrogen can put it further. Its conduction edge passes over up to as many empty levels that are spread over fewer than ten atoms.", "run_times": ["r²SCAN and HSE06 on the channel's crystal (8 atoms): 8 s on 16 vCPUs (Intel Xeon).", "melt, quench and vibrations of the glass with PET-MAD, 6 runs (116 atoms): 1,803 to 2,078 s each on 4 vCPUs (AMD EPYC).", "r²SCAN relaxation of the glass in the DFT code, 6 runs (116 atoms): 131 to 1,586 s each on 16 vCPUs (AMD EPYC, Intel Xeon).", "levels of the glass in the DFT code, once with HSE06 and twice with dielectric-dependent PBE0, 6 runs (116 atoms): 427 to 1,094 s each on 16 vCPUs (AMD EPYC, Intel Xeon).", "melt and quench of the insulator on the channel with PET-MAD, 10 runs (296 atoms): 557 to 1,936 s each on 16 vCPUs (AMD EPYC, Intel Xeon).", "r²SCAN relaxation of the stack in the DFT code, 10 runs (392 atoms): 195 to 640 s each on 16 vCPUs (AMD EPYC, Intel Xeon)."]}